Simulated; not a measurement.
{"formula": "Mg3CoPt12", "space_group": "P4/mmm", "property": "orbital make-up of the electronic states", "method": {"name": "r²SCAN, with Löwdin's projections of the states", "program": "our DFT code", "known_error": "In our tests on 61 crystals, our DFT code and VASP agreed within 0.05 eV on a centre and 1 point on a share nine times in ten, but another choice of orbitals often changes a share by 10 to 60% of itself, and typically moves a centre by 0.1 eV, or by 0.3 for an early metal's d and 0.7 for a metal's p."}, "notes": ["Our DFT code projects the states on free atoms' orbitals, made orthogonal by Löwdin's method, and our own script averages over energy, so counts and shares are approximate.", "A shell's centre is the mean energy of the middle 80% of its filled states, over all its element's atoms, and its marks are the means around their 10% and 90% points. Its count includes its share of the bonds, so a formally empty shell has one too.", "Energies are from the Fermi level, and states are counted down to −12 eV. A shell may have gaps between its marks, so its centre is a mean and needn't be a level. Weight in a distant band can pull a mark far out, and the centre too.", "Densities of states are of both spins, and are converged to about 5%, except beside narrow peaks and in dips. Those at the Fermi level are averaged over about 0.1 eV, so beside a steep edge they take in its tail.", "The rest of the states lies in shells that aren't named, such as most elements' outer s, or in no orbital, as between the atoms. Most metals' empty p shells aren't projected on, so their neighbours' counts and shares take in part of that weight.", "These states are calculated without spin–orbit coupling, which would split Pt 5d.", "The remaining notes are on the crystal's structure and ground state.", "r²SCAN can give a metal moments that are too large, or that the real one lacks, and can choose the wrong order."], "structure": {"cell": {"a": 3.908, "c": 15.688}, "sites": [["Mg", "1a", 0, 0, 0], ["Mg", "2g", 0, 0, 0.2513], ["Co", "1b", 0, 0, 0.5], ["Pt", "1c", 0.5, 0.5, 0], ["Pt", "1d", 0.5, 0.5, 0.5], ["Pt", "2h", 0.5, 0.5, 0.2522], ["Pt", "4i", 0, 0.5, 0.1259], ["Pt", "4i", 0, 0.5, 0.3788]], "relaxed_in": "r²SCAN", "starting_structure": "a calculated one from the Alexandria database"}, "values": {"filled_shells": {"Co 3d": {"electrons_per_atom": 7.5, "centre_eV": -2.95, "lower_mark_eV": -5.3, "upper_mark_eV": -0.7}, "Pt 5d": {"electrons_per_atom": 9.0, "centre_eV": -3.42, "lower_mark_eV": -5.8, "upper_mark_eV": -1.1}}, "states_at_the_fermi_level_per_eV_per_atom": 0.79, "mean_states_per_eV_per_atom_in_ranges_from_the_fermi_level": {"−1.5 to 0 eV": 0.9, "−0.3 to 0 eV": 0.74, "0 to 0.3 eV": 0.83, "0 to 1.5 eV": 0.46}, "shares_at_the_fermi_level_percent": {"Pt 5d": 79, "Co 3d": 5, "the rest": 16}, "states_at_the_fermi_level_per_eV_per_atom_of_its_element": {"Co 3d": 0.65, "Pt 5d": 0.83}}, "ground_state": {"method": "r²SCAN", "program": "our DFT code", "energy_above_hull_meV_per_atom": 0, "magnetic_order": "antiferromagnetic"}, "notes_on_the_results": {"notes": ["Within 1.5 eV of the Fermi level the density of states, per eV and atom and averaged over about 0.1 eV, is highest (1.53) at the lower end of that range. Within 1.5 eV of the Fermi level it is lowest (0.12) at the upper end of that range."]}, "run_times": {"this_property": ["Our DFT code, r²SCAN single point with density of states (32 atoms, 7×7×7 k-mesh, 12×12×12 k-mesh for the density of states, spin-polarised): 7.6 min on 16 vCPUs (AMD EPYC)."]}}